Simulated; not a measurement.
{"formula": "CoZn", "space_group": "P4/nmm", "property": "orbital make-up of the electronic states", "method": {"name": "r²SCAN, with Löwdin's projections of the states", "program": "our DFT code", "known_error": "In our tests on 61 crystals, our DFT code and VASP agreed within 0.05 eV on a centre and 1 point on a share nine times in ten, but another choice of orbitals often changes a share by 10 to 60% of itself, and typically moves a centre by 0.1 eV, or by 0.3 for an early metal's d and 0.7 for a metal's p."}, "notes": ["Our DFT code projects the states on free atoms' orbitals, made orthogonal by Löwdin's method, and our own script averages over energy, so counts and shares are approximate.", "A shell's centre is the mean energy of the middle 80% of its filled states, over all its element's atoms, and its marks are the means around their 10% and 90% points. Its count includes its share of the bonds, so a formally empty shell has one too.", "In our tests against measurement (in arXiv:1505.05245 and arXiv:2007.11150), r²SCAN put the d states of Zn and Cd 1.6 to 3.2 eV too high.", "Energies are from the Fermi level, and states are counted down to −12 eV, or −17 for Zn 3d. A shell may have gaps between its marks, so its centre is a mean and needn't be a level. Weight in a distant band can pull a mark far out, and the centre too.", "Densities of states are of both spins, and are converged to about 5%, except beside narrow peaks and in dips. Those at the Fermi level are averaged over about 0.1 eV, so beside a steep edge they take in its tail.", "The rest of the states lies in shells that aren't named, such as most elements' outer s, or in no orbital, as between the atoms. Most metals' empty p shells aren't projected on, so their neighbours' counts and shares take in part of that weight.", "The remaining notes are on the crystal's structure and ground state.", "r²SCAN puts the magnetic metals Cr, Fe and Co too low in energy beside many of their compounds, so one that has been made can seem unstable, most of all where that element is among its competing phases.", "r²SCAN can give a metal moments that are too large, or that the real one lacks, and can choose the wrong order."], "structure": {"origin_choice": 2, "cell": {"a": 2.771, "c": 6.366}, "sites": [["Co", "2c", 0.25, 0.25, 0.1026], ["Zn", "2c", 0.25, 0.25, 0.6429]], "relaxed_in": "r²SCAN", "starting_structure": "a calculated one from the Alexandria database"}, "values": {"filled_shells": {"Co 3d": {"electrons_per_atom": 7.8, "centre_eV": -2.87, "lower_mark_eV": -4.9, "upper_mark_eV": -1.0}, "Zn 3d": {"electrons_per_atom": 10.0, "centre_eV": -7.79, "lower_mark_eV": -8.4, "upper_mark_eV": -7.2}}, "states_at_the_fermi_level_per_eV_per_atom": 0.6, "mean_states_per_eV_per_atom_in_ranges_from_the_fermi_level": {"−1.5 to 0 eV": 0.62, "−0.3 to 0 eV": 0.45, "0 to 0.3 eV": 0.71, "0 to 1.5 eV": 0.7}, "shares_at_the_fermi_level_percent": {"Co 3d": 77, "Zn 3d": 1, "the rest": 22}, "states_at_the_fermi_level_per_eV_per_atom_of_its_element": {"Co 3d": 0.92, "Zn 3d": 0.01}}, "ground_state": {"method": "r²SCAN", "program": "our DFT code", "energy_above_hull_meV_per_atom": 59, "magnetic_order": "ferromagnetic"}, "notes_on_the_results": {"notes": ["Within 1.5 eV of the Fermi level the density of states, per eV and atom and averaged over about 0.1 eV, is highest (1.03) at +0.60 eV. It stays above half of that from −0.08 to +1.23 eV. Within 1.5 eV of the Fermi level it is lowest (0.33) at the upper end of that range."]}, "run_times": {"this_property": ["Our DFT code, r²SCAN single point with density of states (4 atoms, 1,014 k-points, 6,336-point k-mesh for the density of states, spin-polarised): 47 s on 4 vCPUs (AMD EPYC)."]}}